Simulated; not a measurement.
{"formula": "WC", "space_group": "P-6m2", "property": "dilute substitutional solute", "of": {"solute": "In"}, "method": {"name": "r²SCAN supercell, relaxed in a fixed cell and corrected for its strain", "program": "dft", "known_error": "In pure non-magnetic metals, plain r²SCAN missed 22 measured heats of solution by 0.13 eV on average and up to 0.5, 32 changes of volume by 0.6 Å³ and up to 3.8, with transition metals' the worst, and 18 bindings with a vacancy by 0.07 eV and up to 0.2, and all three heats at saturation were 0.3 to 0.7 eV too high; no compound was checked."}, "notes": ["One atom of In took the place of one of W or C in a supercell of 64 atoms that repeats every 9.6 Å, and the atoms were relaxed in the fixed cell. Each of two unlike sites was calculated.", "No site between the atoms was calculated. Each relaxation kept its starting symmetry, so a lower form with less would have been missed. Zero-point motion and the entropy of vibrations are left out.", "The values leave out spin–orbit coupling."], "structure": {"cell": {"a": 2.912, "c": 2.836}, "sites": [["W", "1a", 0, 0, 0], ["C", "1d", "1/3", "2/3", 0.5]], "relaxed_in": "r²SCAN", "starting_structure": "a measured one from the Crystallography Open Database"}, "values": {"replaces": "W", "heat_of_solution_from_its_element_eV": 5.48, "chemical_potential_of_the_replaced_atom_for_that_heat_from_its_element_eV": -0.35, "heat_of_solution_at_saturation_eV": 5.48, "change_of_volume_Å3_per_solute_atom": 4.9}, "ground_state": {"method": "r²SCAN", "program": "dft", "energy_above_hull_meV_per_atom": 0, "magnetic_order": "none"}, "notes_on_the_results": {"notes": ["Its heat of solution on W is 5.48 eV, counted from tetragonal In (space group I4/mmm). That is for the growth of the host that favours the solute most, with a chemical potential, counted from the element at 0 K, of −0.35 eV for W, in equilibrium with elemental C. It would be 10.34 eV on C, in the growth that favours each. None of the compounds of In that were calculated would form first in that growth, so the heat at saturation is the same. The higher that is, the less dissolves.", "Relaxing moves the nearest atoms: 6 C by 0.14 Å outwards on average. By the cell's stress and the host's bulk modulus, each atom of In would swell the crystal by 4.9 Å³, or 47% of a mean atom's volume. For the fixed cell's strain, 0.03 eV has been taken off its energy there. No moment was put on the solute."]}, "run_times": {"this_property": ["Choice of a supercell: 3 s on 16 vCPUs (AMD EPYC).", "r²SCAN single point, 3 runs (2 atoms, 6,912 k-points): 9 to 16 s each on 4 vCPUs (Intel Xeon), summing to 40 s.", "r²SCAN single point, 4 runs (64 atoms): from 39 s (3×3×3 k-mesh, spin-polarised) to 2.1 min (6×6×6 k-mesh) on 16 vCPUs (AMD EPYC), summing to 5.3 min.", "r²SCAN relaxation in a fixed cell, 4 runs (64 atoms, 3×3×3 k-mesh): from 31 s to 45 s (both of those: 6 steps) on 16 vCPUs (AMD EPYC), summing to 2.4 min.", "Together these used 2.1 vCPU-hours.", "Its runs, timed or not, include those on the perfect crystal, but not any shared ones behind its elements' energies and its competing phases."]}}